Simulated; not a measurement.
{"formula": "RbKLi2Te2", "space_group": "P4mm", "property": "band gap", "method": {"name": "HSE06, without phonons or spin–orbit coupling, but for the values that name the coupling", "program": "dft", "known_error": "In our tests on 150 semiconductors to which it gave 1 to 4 eV, HSE06 missed the measured gap by 0.3 eV on average, and was up to about 1 eV too narrow in ionic ones."}, "notes": ["The change that spin–orbit coupling makes to the gap is from HSE06 made self-consistent with it.", "In our tests on 16 gaps under 4 eV, HSE06 with the coupling was 0.2 eV narrower than measured on average, and it can be 1 eV narrower in an ionic crystal."], "structure": {"cell": {"a": 4.867, "c": 7.782}, "sites": [["Rb", "1a", 0, 0, 0], ["K", "1b", 0.5, 0.5, 0.3293], ["Li", "2c", 0.5, 0, 0.6598], ["Te", "1a", 0, 0, 0.4655], ["Te", "1b", 0.5, 0.5, 0.8525]], "relaxed_in": "r²SCAN+rVV10", "starting_structure": "a calculated one from the Open Quantum Materials Database"}, "values": {"band_gap_eV": 3.22, "gap_type": "indirect, but nearly direct", "valence_top_at": "Z", "conduction_bottom_at": "Γ", "least_direct_gap_eV": 3.24, "least_direct_gap_at": "Γ", "band_gap_with_spin_orbit_eV": 2.95, "least_direct_gap_with_spin_orbit_eV": 2.97}, "ground_state": {"method": "r²SCAN+rVV10", "program": "dft", "energy_above_hull_meV_per_atom": 4, "band_gap_eV": 2.94, "band_gap_with_spin_orbit_eV": 2.69, "magnetic_order": "none"}, "run_times": {"this_property": ["HSE06 single point with band energies (6 atoms, 75 k-points, bands at 1 k-point): 16 s on 16 vCPUs (Intel Xeon).", "HSE06 single point (6 atoms, 32 k-points): 8 s on 16 vCPUs (AMD EPYC).", "HSE06+SOC single point (6 atoms, 32 k-points): 72 s on 16 vCPUs (Intel Xeon).", "Together these used 26 vCPU-minutes."]}}